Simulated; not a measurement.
{"material": "amorphous Si₉₃Zr₇ oxynitride with 76% N", "nominal_atomic_percent": {"N": 44.97, "O": 14.2, "Si": 37.97, "Zr": 2.86}, "how_its_cells_were_made": "The learned potential PET-MAD-S 1.6 cooled 6 melts of about 98 atoms (starting temperature 3800 to 4200 K) at 83 to 92 K/ps, with its pressure corrected to DFT's, to 45% of their starting temperature, and then to 300 K in a few ps. VASP, in r²SCAN+rVV10 without spin, then relaxed each glass's atoms and volume at 0 K. Springs kept the hot anions from pairing. So fast a quench leaves more disorder than a real glass has, and the composition may really crystallise or unmix.", "cell": "Number 5 of 6. One cell's values scatter about the glass's.", "atoms_in_the_cell": {"N": 44, "O": 14, "Si": 37, "Zr": 3}, "structure": {"method": "A learned potential's quench, last relaxed in r²SCAN+rVV10 by our DFT code.", "cubic_cell_side_angstrom": 10.389, "positions_angstrom": {"N": [[7.13, 3.97, 7.52], [1.15, 9.27, 8.98], [2.76, 1.66, 6.12], [1.58, 0.88, 2.68], [6.3, 9.72, 7.24], [10.29, 9.07, 4.4], [6.29, 0.99, 3.22], [2.04, 9.04, 6.16], [9.64, 4.79, 4.36], [2.64, 6.63, 0.6], [7.79, 2.49, 5.48], [6.15, 8.54, 4.36], [3.53, 5.42, 5.84], [4.55, 3.06, 4.35], [6.04, 3.6, 2.05], [2.28, 1.55, 10.29], [1.92, 6.56, 8.1], [5.46, 5.66, 0.7], [9.61, 7.18, 2.56], [9.29, 5.13, 1.36], [6.21, 5.94, 5.69], [4.62, 7.96, 6.75], [5.97, 3.12, 9.67], [5.65, 8.06, 9.42], [9.05, 1.07, 3.29], [8.48, 7.44, 5.47], [7.64, 1.47, 8.26], [5.28, 2.51, 6.96], [4.46, 0.12, 5.34], [1.22, 4.04, 6.48], [3.1, 9.76, 1.42], [8.52, 9.4, 8.96], [8.85, 3.51, 9.65], [10.14, 8.1, 7.24], [0.19, 2.27, 4.66], [8.77, 0.09, 6.17], [7.84, 1.14, 0.66], [7.32, 5.85, 3.38], [0.97, 6.63, 5.54], [9.22, 5.3, 7.17], [3.51, 10.1, 8.14], [4.3, 5.5, 2.99], [1.1, 4.41, 10.06], [4.99, 5.49, 8.25]], "O": [[2.23, 8.41, 3.48], [2.01, 4.22, 3.93], [4.88, 7.76, 2.02], [0.04, 2.79, 1.66], [5.63, 10.11, 0.95], [7.48, 5.9, 9.21], [2.91, 3.33, 8.35], [3.62, 3.8, 0.45], [0.26, 9.27, 1.71], [1.17, 1.41, 8.03], [7.89, 7.47, 0.62], [4.09, 1.79, 2.04], [10.25, 7.14, 9.95], [8.05, 9.44, 2.29]], "Si": [[9.76, 6.61, 6.35], [2.8, 1.04, 1.46], [5.33, 2.34, 2.97], [7.6, 2.25, 9.81], [1.67, 6.08, 9.81], [0.66, 3.88, 4.83], [4.85, 6.25, 6.64], [4.37, 1.93, 5.64], [3.09, 10.38, 6.42], [5.5, 3.81, 8.13], [2.41, 3.25, 9.91], [10.01, 3.87, 0.49], [1.56, 8.25, 7.61], [1.74, 9.55, 2.35], [5.93, 6.39, 9.48], [7.7, 0.78, 2.31], [8.32, 4.71, 8.49], [4.96, 8.94, 8.16], [1.99, 5.61, 6.58], [5.23, 3.88, 0.56], [9.07, 5.63, 3.01], [9.03, 1.46, 4.98], [3.98, 6.51, 1.53], [0.18, 1.78, 2.96], [5.53, 9.18, 5.77], [6.93, 7.1, 4.67], [9.29, 8.94, 5.76], [1.35, 8.19, 4.83], [3.6, 4.58, 4.26], [1.91, 2.64, 7.2], [9.27, 6.77, 0.91], [9.53, 8.84, 2.83], [7.84, 10.31, 7.68], [7.01, 2.35, 6.96], [5.96, 5.27, 2.47], [9.95, 8.6, 8.94], [2.07, 0.37, 9.01]], "Zr": [[4.89, 9.62, 2.65], [7.15, 9.24, 0.2], [7.85, 4.61, 5.56]]}}, "density": {"method": "The volume that VASP's r²SCAN+rVV10 gave after the learned potential's quench.", "known_error": "It was 4% from the measured density (root mean square) in 45 oxide glasses and dense films.", "g_per_cm3": 3.19}, "thermal_conductivity": {"method": "Calculated by the harmonic theory of Allen and Feldman, in r²SCAN+rVV10 without spin, by our plane-wave PAW DFT code. That relaxed the cell's atoms again at its volume, to 0.003 eV/Å, and found its force constants by perturbation theory, at 500 eV and Γ. They were interpolated to 4×4×4 wavevectors, with the long-ranged forces of the Born charges. A mode's diffusivity sums its couplings to the others by the heat flux, and we gave that sum's delta function a Gaussian's standard deviation of 1.8 meV, which is four spacings of the lower half of the modes. The modes have Bose–Einstein statistics, and the structure is frozen at every temperature. Anharmonicity, the long free paths of sound waves, any electrons' heat and a film's interfaces are left out.", "known_error": "It usually reads low, and it failed its check on films. For about 55 bulk oxide glasses at room temperature, it gave a median 0.8 of the measured value, and 0.65 to 1.1 for eight in ten. About a quarter of those were measured as diffusivities, which we multiplied by our own heat capacities. For 19 oxide and nitride films the median was 0.8 too, but that range was 0.5 to 1.6, and it predicted the changes between one laboratory's films no better than assuming none. In–Zn and In–Ga–Zn oxides read 0.45 to 0.75, and no oxide of Hf or Zr could be checked. Other temperatures are nearly unchecked, and the cold values can be much lower still, as Si₃N₄'s was at 100 K.", "cautions": ["Some of these results are doubtful; see the notes after them."], "at_300_k_w_per_m_k": 1.17, "along_x_y_and_z_at_300_k_w_per_m_k": [1.06, 1.27, 1.17], "by_temperature_w_per_m_k": {"100 K": 0.424, "150 K": 0.683, "200 K": 0.889, "250 K": 1.05, "300 K": 1.17, "400 K": 1.33, "500 K": 1.44, "600 K": 1.5}, "notes_on_the_results": {"cautions": ["In this cell, halving or doubling the Gaussian changes the value at 100 K by 11%."]}}, "dielectric_response": {"method": "Perturbation theory in r²SCAN+rVV10 by our DFT code, on a shifted 2×2×2 mesh, with the ions' part from the harmonic modes at Γ. One soft mode can dominate that part in a cell.", "known_error": "These weren't themselves checked against measurements. In 356 oxide cells both constants were a median 2% above those of a method in VASP, whose static constant erred by about 25% against measured oxides. That one was 1.6 to 1.8 times too high for five of nine films with much La or Zr, and only 0.4 to 0.6 of the four highest measured constants, those of Nb₂O₅, SrTa₂O₆, LaLuO₃ and a bismuth borate.", "electronic_dielectric_constant": 3.95, "static_dielectric_constant": 8.99, "mean_born_charges_e": {"N": -2.42, "O": -2.11, "Si": 3.31, "Zr": 4.58}}, "run_times": ["r²SCAN+rVV10 relaxation, perturbation theory with a field and Allen–Feldman sums in our DFT code (98 atoms): 348 s on 16 vCPUs (AMD EPYC)."]}